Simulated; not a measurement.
{"reaction": "AlH2(OH) → AlH(OH) + H", "what": "Loss of H from dihydrido(hydroxo)aluminium as a radical, in the gas", "ligands": {"OH": "hydroxo"}, "about": "Each species is calculated as one uncharged molecule in vacuum, in its lowest form found, whatever its form in a real solid, liquid or vapour. Molecules are chosen to fill series, and some have never been made.", "series": ["Loss of H from MH2(OH) as a radical, in the gas", "Loss of X from Al(OH)X2 as a radical, in the gas", "Loss of H from AlH2Z as a radical, in the gas"], "method": {"program": "The DFT code, in Gaussian basis sets, with all electrons and scalar relativity (X2C).", "structures": "Shapes, conformers and spins were searched with the learned potential OrbMol-v2. The lowest few of each spin were then relaxed in PBE0-D3(BJ), which also gave the harmonic vibrations. That used x2c-TZVPPall on C and H, and the energies' basis on other atoms.", "energies": "Single points on those structures, each with a search for lower electronic states, in x2c-TZVPPall (quadruple zeta from K on) with added diffuse functions, and with no counterpoise correction. Open shells are unrestricted, and so is a singlet where that lowers it. Each species has the spin that is lowest in ωB97M-V, which is the main method. ωB97M(2) is a double hybrid.", "CCSD(T)": "On restricted Hartree–Fock orbitals, in x2c-TZVPPall, plus MP2's change on going to x2c-QZVPPall with added diffuse functions. Hf to Hg instead have cc-pwCVTZ-PP and cc-pwCVQZ-PP, with core potentials. The valence is correlated, with any shells just under it, and the rest is frozen. It isn't extrapolated to a complete basis.", "thermal_terms": "An ideal gas at 1 bar, of rigid rotors with PBE0-D3(BJ)'s unscaled harmonic vibrations. The entropy of modes under about 100 cm⁻¹ is damped by Grimme's formula. Only one conformer counts, so entropies and free energies of floppy molecules are rough. All the methods share these terms, and the spin–orbit shift.", "charges_and_bond_orders": "Intrinsic charges and spin populations come from the DFT code's own form of intrinsic atomic orbitals, and bond orders are Wiberg–Mayer indices in similar orbitals.", "spin_orbit_coupling": "Only degenerate radicals' first-order lowering is counted, from their PBE0 orbitals, or for a free atom from the DFT code's built-in PBE atom."}, "check_against_measurements": "This reaction counts as unchecked, as the check had too few cases like it. On 36 measured main-group bond enthalpies (nearly all to H, halogens or alkyls, and none of them to Ga or In), ωB97M-V is off by a mean of 10 kJ/mol (3.1%), and passes the marks that were set beforehand.", "check_of_the_search": "Of 139 random reactions that were searched again, with 2.5 times the effort and other random starts, 0 of 263 species and 2 of 32 saddles came out over 4 kJ/mol lower. The largest fall in a barrier was 41 kJ/mol (13%). The reaction enthalpies moved by a mean of 0.1 kJ/mol (0.04%). That leaves out 1 whose repeat hadn't ended.", "products_less_reactants": {"enthalpy_at_298_K_kJ_per_mol": {"ωB97M-V": 359.0, "PBE0-D3(BJ)": 332.4, "r²SCAN-D4": 335.5, "ωB97M(2)": 354.8, "CCSD(T)": 355.2}, "agreement": "The 5 values agree on its sign. They span 27 kJ/mol, or 7% of ωB97M-V's.", "its_parts_kJ_per_mol": {"ωB97M-V electronic energy": 374.4, "spin–orbit shift": 0.0, "PBE0-D3(BJ) zero-point energy": -21.0, "heating to 298 K": 5.6}, "PBE0-D3(BJ)_entropy_at_298_K_J_per_mol_K": 114, "ωB97M-V_Gibbs_energy_at_1_bar_kJ_per_mol": {"298 K": 325, "500 K": 301, "700 K": 277}, "D3(BJ)_dispersion's_part_of_PBE0's_value_kJ_per_mol": 0.6}, "the_broken_bond_in_PBE0-D3(BJ)": {"ligand": "H", "distances_Å": {"Al–H": 1.583}, "bond_order": 0.89, "relaxed_force_constant_N_per_m": 212, "ligand's_intrinsic_charge_e": -0.26, "ligand's_Bader_charge_e": -0.74, "electronic_energy_to_part_the_unrelaxed_fragments_kJ_per_mol": 347, "their_relaxation_afterwards_kJ_per_mol": {"the rest": -1, "the ligand": 0}}, "ceilings_on_the_rate": {"method": "A rough ceiling, as no path was searched: the equilibrium constant, times the rate at which the two products would rejoin if every collision of hard spheres 5 Å across did so, and at most kT/h. A barrier to rejoining, a change of spin or the need to line up makes the real rate lower, perhaps by powers of ten. It's the forward rate alone, in the high-pressure limit, so a small molecule at a reactor's pressure can be far slower, and a surface far faster. The rates aren't checked against measurements, and an error of 10 kJ/mol changes one 8-fold at 300 °C. The methods share their entropies, whose error can be tenfold too, and isn't in the spread.", "200 °C": {"log10_of_the_rate_per_s": {"ωB97M-V": -23.0, "PBE0-D3(BJ)": -20.1, "r²SCAN-D4": -20.4, "ωB97M(2)": -22.6, "CCSD(T)": -22.6}, "spread_across_methods_in_powers_of_ten": 2.9, "in_ωB97M-V": {"set_by": "the products' parting", "ΔH_kJ_per_mol": 361, "log10_of_the_prefactor_of_exp(−ΔH/RT)_per_s": 16.8}}, "300 °C": {"log10_of_the_rate_per_s": {"ωB97M-V": -16.1, "PBE0-D3(BJ)": -13.7, "r²SCAN-D4": -14.0, "ωB97M(2)": -15.7, "CCSD(T)": -15.7}, "spread_across_methods_in_powers_of_ten": 2.4, "in_ωB97M-V": {"set_by": "the products' parting", "ΔH_kJ_per_mol": 362, "log10_of_the_prefactor_of_exp(−ΔH/RT)_per_s": 16.9}}, "400 °C": {"log10_of_the_rate_per_s": {"ωB97M-V": -11.2, "PBE0-D3(BJ)": -9.2, "r²SCAN-D4": -9.4, "ωB97M(2)": -10.9, "CCSD(T)": -10.9}, "spread_across_methods_in_powers_of_ten": 2.1, "in_ωB97M-V": {"set_by": "the products' parting", "ΔH_kJ_per_mol": 362, "log10_of_the_prefactor_of_exp(−ΔH/RT)_per_s": 16.9}}}, "species": [{"species": "AlH2(OH)", "name": "dihydrido(hydroxo)aluminium", "formula": "H3AlO", "spin": "singlet", "starts_relaxed": {"by the learned potential": 24, "by DFT, until clearly higher": 3}, "in_PBE0-D3(BJ)": {"bonds_to_the_centre": [{"ligand": "H", "count": 2, "distances_Å": {"Al–H": 1.575}, "bond_order": 0.91, "relaxed_force_constant_N_per_m": 219, "ligand's_intrinsic_charge_e": -0.24}, {"ligand": "OH", "count": 1, "distances_Å": {"Al–O": 1.696}, "bond_order": 0.84, "relaxed_force_constant_N_per_m": 401, "ligand's_intrinsic_charge_e": -0.5}], "angles_degrees": {"H–Al–H": [124], "H–Al–O": [116, 120]}, "centre's_charge_e": {"intrinsic": 1.0, "Bader": 2.31}, "dipole_moment_D": 1.2, "highest_filled_level_eV": -8.39, "orbital_gap_eV": 7.33, "zero_point_energy_kJ_per_mol": 69.9, "entropy_at_298_K_J_per_mol_K": 253, "strongest_harmonic_infrared_bands_[cm⁻¹,km/mol]": [[617, 228], [670, 222], [860, 157], [1924, 157], [1959, 173]], "atoms_Å": "Al 0.000 0.000 0.000; H 0.223 0.383 -1.511; H 0.161 1.005 1.212; O -0.442 -1.611 0.293; H -0.605 -1.967 1.163"}}, {"species": "AlH(OH)", "name": "hydrido(hydroxo)aluminium", "formula": "H2AlO", "spin": "doublet", "⟨S²⟩_in_ωB97M-V": 0.752, "starts_relaxed": {"by the learned potential": 24, "by DFT, until clearly higher": 3}, "in_PBE0-D3(BJ)": {"bonds_to_the_centre": [{"ligand": "H", "count": 1, "distances_Å": {"Al–H": 1.603}, "bond_order": 0.91, "relaxed_force_constant_N_per_m": 186, "ligand's_intrinsic_charge_e": -0.22}, {"ligand": "OH", "count": 1, "distances_Å": {"Al–O": 1.701}, "bond_order": 0.89, "relaxed_force_constant_N_per_m": 381, "ligand's_intrinsic_charge_e": -0.5}], "angles_degrees": {"H–Al–O": [114]}, "centre's_charge_e": {"intrinsic": 0.72, "Bader": 1.54}, "centre's_intrinsic_spin_population": 0.81, "dipole_moment_D": 1.47, "highest_filled_level_eV": -5.66, "orbital_gap_eV": 3.4, "zero_point_energy_kJ_per_mol": 49.0, "entropy_at_298_K_J_per_mol_K": 253, "strongest_harmonic_infrared_bands_[cm⁻¹,km/mol]": [[408, 48], [648, 258], [826, 59], [1803, 181], [3974, 94]], "atoms_Å": "Al 0.000 0.000 0.000; H 1.251 -0.996 0.120; O 0.418 1.585 -0.456; H -0.204 2.299 -0.573"}}, {"species": "H", "name": "hydrogen atom", "formula": "H", "smiles": "[H]", "spin": "doublet", "⟨S²⟩_in_ωB97M-V": 0.75}], "run_times": ["search over shapes, conformers and spins, with the learned potential OrbMol-v2, 2 runs (4 to 5 atoms): 17 to 26 s each on 4 vCPUs (AMD EPYC, Intel Xeon).", "PBE0-D3(BJ) relaxations and vibrations, in the DFT code, 3 runs (1 to 5 atoms): 4 to 56 s each on 4 vCPUs (AMD EPYC, Intel Xeon).", "single points in four functionals, with PBE0's charges and bond orders, in the DFT code, 3 runs (1 to 5 atoms): 7 to 29 s each on 4 vCPUs (AMD EPYC, Intel Xeon).", "CCSD(T) in a triple-zeta basis, and MP2 in a quadruple-zeta one, in the DFT code, 3 runs (1 to 5 atoms): 2 to 9 s each on 4 vCPUs (AMD EPYC).", "PBE0-D3(BJ) single points of the two unrelaxed fragments, in the DFT code (4 atoms): 5 s on 4 vCPUs (AMD EPYC)."]}